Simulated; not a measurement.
{"formula": "Au2S", "space_group": "Pn-3m", "property": "Seebeck coefficient against doping and temperature", "of": {"carriers": "electrons"}, "method": {"name": "Boltzmann equation at a constant relaxation time, on HSE06's bands with spin–orbit coupling", "program": "The DFT code and BoltzTraP2 26.3.1", "known_error": "In our only tests with gaps over 1 eV in r²SCAN, on three oxides and TiCoSb, whose gaps reach 2.2 eV, it fell short of all 14 measured coefficients, typically by a third. Our tests had bands that were fitted to HSE06's levels at fewer k-points."}, "notes": ["Each mass is that of one parabolic band with as many electrons and the same conductivity or Seebeck coefficient.", "While one sign of carrier conducts, the coefficient depends on how the relaxation time changes with energy, and not on its length. The second set of values has scattering in proportion to the density of states, which in doped crystals missed measurements by more, nearly always falling short, and sometimes had the wrong sign.", "Doping only moves the Fermi level in the static crystal's bands, which is crude at 10²¹ per cm³. Phonon drag and polarons are left out, and whether the crystal can be so doped or so heated isn't calculated.", "The remaining notes are on the crystal's structure and ground state.", "The gap in r²SCAN is typically 20 to 30% too narrow, by our tests.", "With spin–orbit coupling a gap in r²SCAN is usually too narrow, so it needn't be nearer the real one than the gap without."], "caution": "The crystal's structure or ground state is in some doubt; see the notes after the results.", "structure": {"origin_choice": 2, "cell": {"a": 5.279}, "sites": [["Au", "4b", 0, 0, 0], ["S", "2a", 0.25, 0.25, 0.25]], "relaxed_in": "r²SCAN", "starting_structure": "a measured one from the Crystallography Open Database"}, "values": {"net_doping_per_cm3": [1e+18, 1e+19, 1e+20, 1e+21], "seebeck_coefficient_microvolt_per_K": {"300 K": [-376, -188, -61, -35], "600 K": [-477, -284, -136, -68], "900 K": [-561, -367, -202, -97]}, "seebeck_coefficient_with_scattering_by_density_of_states_microvolt_per_K": {"300 K": [-331, -148, -23, -10], "600 K": [-414, -221, -52, -16], "900 K": [-467, -270, -91, -21]}, "conductivity_over_relaxation_time_1e18_per_ohm_m_s": {"300 K": [0.12, 1.2, 11, 85], "600 K": [0.11, 1.1, 11, 82], "900 K": [0.11, 1.0, 9.9, 78]}, "fermi_level_above_the_conduction_band_bottom_eV": {"300 K": [-0.05, 0.03, 0.19, 0.47], "600 K": [-0.15, -0.02, 0.16, 0.46], "900 K": [-0.29, -0.1, 0.12, 0.44]}, "conductivity_mass_in_electron_masses": {"300 K": [0.24, 0.24, 0.26, 0.33], "600 K": [0.25, 0.25, 0.27, 0.34], "900 K": [0.27, 0.27, 0.29, 0.36]}, "seebeck_mass_in_electron_masses": {"300 K": [0.4, 0.4, 0.44, 1.2], "600 K": [0.44, 0.45, 0.57, 1.2], "900 K": [0.56, 0.58, 0.7, 1.2]}, "highest_power_factor_over_relaxation_time_1e10_W_per_m_K2_s": {"300 K": 12, "600 K": 40, "900 K": 74}, "doping_at_that_power_factor_per_cm3": {"300 K": 5e+20, "600 K": 6e+20, "900 K": 8e+20}, "seebeck_coefficient_at_that_power_factor_microvolt_per_K": {"300 K": -52, "600 K": -85, "900 K": -108}, "with_a_coefficient_of_at_least_100_microvolt_per_K": {"highest_power_factor_over_relaxation_time_1e10_W_per_m_K2_s": {"300 K": 4.5, "600 K": 37}, "doping_at_that_power_factor_per_cm3": {"300 K": 2e+19, "600 K": 4e+20}, "seebeck_coefficient_at_that_power_factor_microvolt_per_K": {"300 K": -134, "600 K": -101}}, "gap_of_these_bands_eV": 2.44}, "ground_state": {"method": "r²SCAN", "program": "dft", "energy_above_hull_meV_per_atom": 0, "magnetic_order": "none"}, "notes_on_the_results": {"notes": ["HSE06's levels were calculated at every k-point. A rough fit to them, from r²SCAN's bands, served only to choose the first of those k-points.", "The bands have a gap of 2.44 eV, against a gap of 2.00 eV in r²SCAN with spin–orbit coupling.", "Within 0.3 eV of their bottom, the conduction bands have minima at Γ (one valley, shared by 2 bands) and at a point near k = (0.5, 0.5, 0.14) (6 valleys, 0.27 eV higher). Here k is in the reciprocal axes of the conventional cell. Valleys with a barrier of under 15 meV between them count as one. Where two bands cross, the interpolation can make the crossing look like a valley.", "The sums count the calculated bands' states within 1.2 eV of the band edges, with BoltzTraP2's limit on the Fermi function's argument (fd._FD_XMAX) set to 60. For the second set, our script finds the mean squared velocity at each energy in bins of 0.005 meV, on up to eight randomly shifted k-meshes.", "BoltzTraP2 interpolated the bands from 69 k-points that symmetry leaves distinct, and misses further points near the edges by about 1 meV. As a check, the sums were repeated with those further points in the interpolation, with other random shifts. That changes the given tables of Seebeck coefficients and conductivities by 2% or less, with a coefficient's size taken as at least 86 μV/K and at most 500.", "The highest power factor is sought among the dopings of 10¹⁷ to 10²¹ per cm³ that give the coefficient the carriers' own sign, and leave the Fermi level within 0.5 eV of the gap. At 300 and 600 K its coefficient is under 100 μV/K in size, so the carriers' own conduction of heat would leave a poor thermoelectric.", "The remaining notes are on the crystal's structure and ground state.", "Its volume ends 16% larger than in the measured structure from which it began, which is beyond the usual error."]}, "run_times": {"this_property": ["r²SCAN+SOC single point with band energies, 5 runs (6 atoms, 54 k-points): from 7 s (bands at 14 k-points) to 20 s (bands at 19 k-points) on 4 vCPUs, summing to 57 s.", "r²SCAN+SOC single point with band energies (6 atoms, 54 k-points, bands at 60 k-points): 10 s on 16 vCPUs (AMD EPYC).", "Gaussian-process model of a hybrid's correction to the bands, 4 runs: 1 s each on 4 vCPUs (Intel Xeon), summing to 4 s.", "HSE06+SOC single point with band energies, 4 runs (6 atoms, 32 k-points, light settings): from 65 s (bands at 17 k-points) to 4.0 min (bands at 115 k-points) on 16 vCPUs, summing to 8.4 min.", "BoltzTraP2, band interpolation and Boltzmann transport, 2 runs (6 atoms, 7 bands): 19 s (69 irreducible k-points) and 19 s (101 irreducible k-points) on 4 vCPUs (Intel Xeon).", "BoltzTraP2, band interpolation and search for valleys (6 atoms, 7 bands, 69 irreducible k-points): 6 s on 4 vCPUs (Intel Xeon).", "Together these used 2.4 vCPU-hours."]}}